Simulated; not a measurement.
{"material": "amorphous Sb₅₀As₁₉S₃₁", "family": "infrared chalcogenide glasses", "design": {"base": "Sb", "second": "S", "second_percent": 31, "third": "As", "third_percent": 19, "fourth": null, "fourth_percent": 0}, "nominal_atomic_percent": {"As": 19.0, "S": 31.0, "Sb": 50.0}, "method": "One cell of this glass, which learned potentials quenched from the melt and DFT then relaxed. One cell's values scatter about the glass's. The melts were cooled under a load, which was chosen to bring six trial glasses near their measured densities. So fast a quench leaves more disorder than a real glass has, and the composition may really crystallise or unmix. The cells were relaxed in r²SCAN+rVV10 at one k-point, without spin, first by VASP and then more tightly by our DFT code, which moved this cell's atoms by up to 0.06 Å. The density, the neighbours, the spectrum and HSE06's levels are our DFT code's, of the cells as it left them. The moduli, the formation energy and any dielectric constant are VASP's, of the cells as VASP had left them. A cell counts as relaxed if no force is over 0.15 eV/Å. A learned potential proposes how the ions follow a strain or a field, and directions in which it slides are pinned. That can leave one cell's modulus a fifth too high. The moduli are Voigt's averages, an upper bound. Neighbours are counted within 0.4 Å of the sum of their covalent radii but not across four-membered rings, and their means are over the atoms. The mean bond length averages each kind of bond's median. The formation energy is from the elements' crystals and molecules, whose runs had their own cutoff and k-meshes, with no correction. The electrons' responses are plain r²SCAN's. The spectrum is our DFT code's, of independent electrons on a 2×2×2 mesh, with the empty bands raised by HSE06's shift. Tauc's line is fitted where α is 100,000 to 400,000 per cm. The index is at 1550 nm, from that spectrum alone. The index leaves out the defects' absorption, below the Tauc gap or under 0.25 eV in r²SCAN. A nearly gapless cell's index can be a fifth from the others'. In plain r²SCAN this cell's gap is 0.43 eV at Γ, but 0.26 eV on the spectrum's mesh, so a gap at Γ overstates its band gap.", "check_against_measurements": {"summary": "Against measurements on chalcogenide films and glasses, this method's mean error, and its root-mean-square error in a change, were: density 3% low and 4% (32 cases, and 1 with no value); Young's modulus 14% low and 20% (32 cases); index 7% high and 11% (18 cases); dielectric constant κ 4% high and 24% (8 cases, and 2 with no value); Tauc gap 22% low and 29% (27 cases). Over amorphous materials of all sorts, they were 1% high and 2% for 50 bond lengths, and 1% high and 13% for 53 coordination numbers. Between like materials the Tauc gap did no better than predicting no change. There were too few cases to judge dielectric constant κ. No formation energy or thermal conductivity was compared. The check didn't have our DFT code's relaxation, spectra and levels, so the errors with those are untested.", "properties": {"density": {"bar": "met", "least_change_taken_as_resolved": "10%"}, "Young's modulus": {"bar": "missed, with an error in a change of 20%, against a bar of 13% and 44% for predicting no change", "least_change_taken_as_resolved": "22%"}, "refractive index": {"bar": "missed, with an error in a change of 11%, against a bar of 3.5% and 22% for predicting no change", "least_change_taken_as_resolved": "13%"}, "mean bond length": {"bar": "missed, with an error in a change of 2.7% among films, against a bar of 2% and 22% for predicting no change", "least_change_taken_as_resolved": "4%"}, "mean coordination number": {"bar": "missed, with an error in a change of 13% (15% among films), against a bar of 10% and 69% for predicting no change", "least_change_taken_as_resolved": "17%"}}, "failed": {"Tauc gap, between like materials": "an error in a change of 29%, against a bar of 9% and 24% for predicting no change"}}, "atoms_in_the_cell": {"As": 19, "S": 32, "Sb": 51}, "density_g_per_cm3": 5.042, "youngs_modulus_gpa": null, "mean_coordination": 2.824, "mean_bond_length_angstrom": 2.644, "formation_energy_ev_per_atom": -0.026, "refractive_index": 4.503, "tauc_gap_ev": 0.394, "bulk_modulus_gpa": null, "shear_modulus_gpa": null, "hse06_gap_between_levels_at_gamma_ev": 0.62, "failures": ["It gave no response to a field. As VASP had left it, its ε∞ was very uneven or far too large, as a level in the gap can make it, and is left out."], "structure_from_the_learned_potential": {"cubic_cell_side_angstrom": 14.141, "positions_angstrom": {"As": [[12.082, 14.052, 12.006], [10.814, 11.928, 4.953], [6.105, 11.637, 9.93], [8.929, 4.079, 12.085], [8.257, 6.592, 4.36], [10.669, 4.642, 10.408], [3.367, 10.45, 8.287], [7.534, 12.732, 2.768], [3.947, 9.63, 12.363], [12.521, 2.781, 6.808], [11.345, 6.268, 6.871], [10.239, 6.781, 2.867], [6.858, 7.162, 11.958], [11.1, 4.506, 3.368], [9.106, 0.965, 5.317], [6.556, 3.819, 5.64], [10.728, 4.166, 5.755], [5.76, 10.569, 7.781], [7.284, 2.036, 4.075]], "S": [[5.566, 13.98, 6.145], [13.84, 0.526, 4.282], [6.822, 5.863, 2.714], [13.358, 10.68, 13.29], [2.874, 6.312, 13.189], [2.708, 2.573, 5.179], [14.05, 6.711, 4.494], [2.475, 1.977, 1.856], [0.402, 11.551, 6.199], [2.53, 8.791, 1.561], [0.749, 12.67, 9.617], [5.007, 3.705, 14.063], [10.14, 1.562, 1.493], [4.276, 4.833, 8.177], [9.427, 9.651, 7.438], [11.996, 12.812, 1.565], [12.079, 8.249, 9.682], [4.047, 11.177, 4.342], [6.601, 12.536, 13.391], [1.386, 7.584, 7.71], [1.837, 12.482, 1.814], [10.378, 7.886, 12.745], [1.761, 2.526, 8.862], [13.892, 3.667, 11.759], [10.121, 10.322, 3.492], [13.112, 9.141, 2.233], [2.075, 1.004, 12.274], [2.949, 5.469, 2.814], [7.842, 9.404, 0.634], [13.524, 1.941, 0.849], [6.824, 2.058, 8.912], [11.583, 4.976, 0.157]], "Sb": [[9.598, 8.517, 9.626], [9.249, 5.824, 8.463], [4.243, 12.259, 0.472], [0.216, 13.682, 7.388], [1.237, 5.61, 6.316], [3.651, 8.236, 10.034], [6.594, 1.885, 0.445], [0.239, 1.524, 10.605], [11.775, 8.479, 4.268], [13.774, 13.071, 13.867], [4.949, 7.516, 13.789], [12.54, 11.98, 10.351], [5.884, 0.505, 11.996], [4.062, 3.331, 3.249], [8.439, 12.769, 9.223], [11.497, 10.428, 0.871], [4.731, 7.189, 2.918], [7.316, 9.093, 4.86], [8.718, 6.286, 13.685], [8.59, 2.795, 7.292], [2.797, 8.924, 6.176], [1.071, 3.416, 13.901], [2.205, 0.419, 3.854], [4.875, 2.473, 7.276], [6.861, 4.887, 10.517], [7.707, 12.806, 5.493], [5.234, 7.33, 5.98], [9.745, 13.329, 13.159], [9.597, 11.126, 11.287], [1.634, 8.494, 13.383], [1.791, 10.494, 3.248], [13.801, 4.532, 3.334], [6.284, 10.348, 2.34], [11.763, 10.419, 6.972], [8.572, 3.38, 2.056], [11.506, 13.313, 7.961], [3.419, 12.723, 6.201], [5.315, 0.083, 2.364], [13.843, 5.779, 0.751], [2.618, 4.564, 9.959], [7.048, 10.238, 12.469], [4.789, 3.269, 11.63], [13.281, 4.945, 8.174], [12.174, 6.662, 11.572], [4.227, 13.479, 9.904], [11.136, 1.981, 8.954], [2.579, 12.682, 12.183], [8.603, 0.853, 11.053], [11.48, 2.529, 13.738], [13.334, 12.297, 3.88], [6.221, 8.136, 8.732]]}}, "structure_relaxed_by_dft": {"cubic_cell_side_angstrom": 14.181, "positions_angstrom": {"As": [[12.027, 14.084, 12.019], [10.839, 11.996, 4.942], [6.094, 11.714, 9.937], [8.927, 4.108, 12.136], [8.397, 6.631, 4.394], [10.579, 4.66, 10.381], [3.49, 10.769, 7.908], [7.551, 12.73, 2.757], [3.655, 9.632, 12.141], [12.574, 2.942, 6.872], [11.419, 6.401, 6.905], [10.364, 6.838, 2.845], [6.759, 7.105, 12.168], [11.217, 4.566, 3.367], [9.117, 0.991, 5.33], [6.266, 3.841, 5.47], [10.783, 4.299, 5.774], [5.913, 10.661, 7.749], [7.288, 2.031, 4.082]], "S": [[5.604, 13.915, 6.27], [13.671, 0.601, 4.269], [6.986, 5.942, 2.679], [13.436, 10.688, 13.233], [2.947, 6.358, 13.462], [2.603, 2.532, 5.14], [14.152, 6.784, 4.558], [2.476, 1.839, 1.757], [0.435, 11.688, 6.158], [2.513, 8.756, 1.573], [0.695, 12.528, 9.65], [4.956, 3.67, 14.092], [10.147, 1.569, 1.578], [4.248, 4.789, 8.223], [9.482, 9.827, 7.536], [12.004, 12.757, 1.469], [12.045, 8.279, 9.754], [4.038, 11.277, 4.131], [6.672, 12.536, 13.606], [1.685, 7.725, 7.78], [1.73, 12.418, 1.637], [10.34, 7.826, 12.714], [1.702, 2.569, 8.9], [13.835, 3.568, 11.829], [10.22, 10.388, 3.428], [13.241, 9.108, 2.192], [2.072, 1.004, 12.227], [3.078, 5.46, 3.077], [7.992, 9.437, 0.654], [13.503, 1.884, 0.877], [6.797, 1.981, 8.854], [11.643, 4.987, 0.165]], "Sb": [[9.554, 8.584, 9.698], [9.252, 5.963, 8.428], [4.186, 12.25, 0.471], [0.226, 13.739, 7.487], [1.327, 5.734, 6.425], [4.175, 7.636, 10.528], [6.587, 1.884, 0.466], [0.239, 1.5, 10.621], [11.877, 8.576, 4.227], [13.763, 13.116, 13.857], [4.933, 7.726, 14.043], [12.513, 12.005, 10.39], [5.829, 0.417, 12.09], [4.23, 3.332, 3.468], [8.488, 12.754, 9.406], [11.61, 10.369, 0.791], [4.845, 7.164, 2.901], [7.496, 9.132, 4.863], [8.75, 6.286, 13.845], [8.588, 2.774, 7.32], [2.936, 8.982, 6.019], [1.067, 3.264, 13.952], [1.974, 0.517, 3.717], [4.825, 2.432, 7.294], [6.865, 4.957, 10.65], [7.754, 12.852, 5.5], [5.352, 7.392, 5.935], [9.677, 13.466, 13.273], [9.602, 11.124, 11.564], [1.562, 8.442, 13.427], [1.731, 10.51, 3.143], [13.897, 4.62, 3.366], [6.349, 10.327, 2.369], [11.8, 10.514, 6.976], [8.548, 3.378, 2.073], [11.547, 13.352, 7.966], [3.404, 12.744, 6.063], [5.29, 0.031, 2.381], [13.936, 5.7, 0.722], [2.656, 4.524, 10.07], [7.028, 10.306, 12.63], [4.837, 3.228, 11.659], [13.345, 5.098, 8.243], [12.147, 6.606, 11.57], [4.296, 13.62, 9.783], [11.021, 2.069, 8.912], [2.666, 12.714, 12.049], [8.518, 0.861, 11.147], [11.484, 2.52, 13.82], [13.349, 12.383, 3.916], [6.228, 8.215, 8.674]]}}, "structure_as_vasp_had_left_it": {"cubic_cell_side_angstrom": 14.177, "positions_angstrom": {"As": [[12.032, 14.076, 12.028], [10.849, 11.988, 4.959], [6.097, 11.714, 9.935], [8.919, 4.099, 12.144], [8.375, 6.615, 4.379], [10.575, 4.639, 10.38], [3.489, 10.772, 7.928], [7.554, 12.721, 2.758], [3.641, 9.635, 12.118], [12.572, 2.931, 6.841], [11.401, 6.387, 6.895], [10.338, 6.839, 2.823], [6.736, 7.104, 12.17], [11.202, 4.566, 3.349], [9.123, 0.983, 5.321], [6.285, 3.839, 5.473], [10.764, 4.286, 5.757], [5.914, 10.654, 7.746], [7.296, 2.029, 4.072]], "S": [[5.617, 13.912, 6.287], [13.68, 0.598, 4.277], [6.962, 5.938, 2.663], [13.441, 10.691, 13.261], [2.935, 6.364, 13.444], [2.616, 2.535, 5.149], [14.134, 6.797, 4.561], [2.483, 1.854, 1.769], [0.454, 11.686, 6.167], [2.485, 8.751, 1.553], [0.717, 12.57, 9.649], [4.947, 3.671, 14.086], [10.143, 1.572, 1.538], [4.23, 4.784, 8.211], [9.502, 9.785, 7.497], [12.012, 12.771, 1.493], [12.046, 8.262, 9.747], [4.043, 11.267, 4.146], [6.684, 12.534, 13.603], [1.674, 7.73, 7.79], [1.747, 12.426, 1.646], [10.323, 7.828, 12.704], [1.7, 2.545, 8.895], [13.846, 3.582, 11.832], [10.206, 10.395, 3.435], [13.224, 9.115, 2.22], [2.079, 1.016, 12.246], [3.061, 5.45, 3.044], [7.976, 9.424, 0.651], [13.504, 1.907, 0.885], [6.795, 2.003, 8.871], [11.64, 5.002, 0.162]], "Sb": [[9.555, 8.578, 9.683], [9.234, 5.942, 8.428], [4.197, 12.244, 0.473], [0.232, 13.759, 7.468], [1.33, 5.741, 6.42], [4.164, 7.618, 10.519], [6.574, 1.883, 0.465], [0.235, 1.492, 10.635], [11.844, 8.562, 4.245], [13.779, 13.122, 13.873], [4.906, 7.748, 14.042], [12.541, 11.991, 10.399], [5.847, 0.412, 12.086], [4.23, 3.33, 3.456], [8.495, 12.755, 9.388], [11.596, 10.381, 0.819], [4.823, 7.171, 2.895], [7.477, 9.121, 4.865], [8.739, 6.289, 13.853], [8.585, 2.777, 7.313], [2.922, 8.993, 6.023], [1.08, 3.284, 13.956], [1.991, 0.51, 3.728], [4.822, 2.426, 7.291], [6.858, 4.952, 10.647], [7.761, 12.839, 5.506], [5.33, 7.373, 5.933], [9.682, 13.447, 13.282], [9.611, 11.114, 11.545], [1.536, 8.448, 13.393], [1.736, 10.507, 3.15], [13.891, 4.625, 3.368], [6.327, 10.325, 2.365], [11.832, 10.473, 6.966], [8.553, 3.386, 2.057], [11.548, 13.325, 7.969], [3.404, 12.749, 6.082], [5.29, 0.031, 2.396], [13.934, 5.726, 0.725], [2.633, 4.518, 10.061], [7.025, 10.297, 12.614], [4.821, 3.219, 11.651], [13.334, 5.083, 8.233], [12.137, 6.592, 11.576], [4.298, 13.626, 9.767], [11.032, 2.038, 8.89], [2.671, 12.719, 12.049], [8.543, 0.867, 11.143], [11.499, 2.535, 13.786], [13.358, 12.372, 3.916], [6.226, 8.199, 8.669]]}}, "notes_on_the_results": {"why_null": "Values of youngs_modulus_gpa, bulk_modulus_gpa and shear_modulus_gpa that aren't known to be sound are left out."}, "run_times": ["melt and quench on a learned NEP in LAMMPS, and an anneal on PET-MAD-S 1.6, 6 runs (98 to 102 atoms): 950 to 1,001 s each on 4 vCPUs (AMD EPYC).", "r²SCAN+rVV10 relaxation in our DFT code, 6 runs (98 to 102 atoms): 56 to 189 s each on 8 vCPUs (AMD EPYC, Intel Xeon).", "r²SCAN optical spectrum and HSE06 levels in our DFT code, 6 runs (98 to 102 atoms): 89 to 148 s each on 16 vCPUs (AMD EPYC)."]}